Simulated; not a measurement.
{"formula": "BN", "space_group": "P6_3/mmc", "property": "phonon-limited carrier mobility", "of": {"carriers": "electrons"}, "method": {"name": "An attempt at the iterated Boltzmann equation with all phonons and electron–phonon matrix elements in PBEsol at the structure given, dipoles and quadrupoles included, on bands that our own script fitted to HSE06's, without spin–orbit coupling", "program": "ABINIT 10.8.3, and our DFT code for HSE06's bands", "known_error": "In our tests it found imaginary phonons in several crystals that exist at 300 K, among them halides of silver and thallium, and cubic perovskites."}, "notes": ["The phonon that bends the layers is hard to interpolate, and our own script may have corrected it, which moved that phonon by 15 to 27% in two tests.", "The remaining notes are on the crystal's structure and ground state.", "The gap in r²SCAN+rVV10 is typically 20 to 30% too narrow, by our tests."], "caution": "Some of these results are doubtful; see the notes after them.", "values": {"drift_mobility_300K_cm2_per_V_s": null}, "structure": {"cell": {"a": 2.499, "c": 7.005}, "sites": [["B", "2c", "1/3", "2/3", 0.25], ["N", "2b", 0, 0, 0.25]], "relaxed_in": "r²SCAN+rVV10", "starting_structure": "a calculated one from the Materials Project"}, "ground_state": {"method": "r²SCAN+rVV10", "program": "our DFT code", "energy_above_hull_meV_per_atom": 14, "magnetic_order": "none"}, "notes_on_the_results": {"notes": ["No value is given, since the crystal has imaginary phonons in PBEsol at this structure, which wasn't relaxed in PBEsol. The crystal may distort, or be held by its atoms' own motion, or PBEsol may be wrong at this structure.", "The run's numbers follow all the same, and may be far off. Its mobility at 300 K came out at 390 cm²/(V s) as a mean over directions, with 520 in the basal plane and 140 along c. The imaginary phonons, which reach about 5.4i meV, are left out of the scattering. Real phonons near zero energy scatter too strongly, since nothing here stiffens them as the atoms' own motion would at 300 K.", "The electrons lie in three valleys at M.", "Averaged over the electrons at 300 K, their conductivity mass is 0.49 mₑ as a mean over directions and their density-of-states mass, for all the valleys together, 1.60 mₑ. The mobility and that conductivity mass imply that they lose their momentum every 110 fs.", "With PBEsol's gap widened by 1.29 eV to HSE06's, the electronic permittivity is 3.5 as a mean over directions. The highest phonon has 202 meV.", "With a third as many wavevectors for the carriers, the mobility is 111% higher, so the value isn't converged.", "The remaining notes are on the crystal's structure and ground state.", "The crystal lies 14 meV per atom above another structure of this formula, a measured one (COD 9008997) in space group P6_3/mmc too but with its atoms arranged differently."]}, "run_times": {"this_property": ["ABINIT, PBEsol search for band valleys with its ground state (4 atoms): 53 s on 32 vCPUs (AMD EPYC).", "ABINIT, PBEsol DFPT electron–phonon coupling with its ground state and iterative Boltzmann mobilities, completed despite an imaginary phonon (4 atoms, 147-point q-mesh, k-meshes up to 48×48×12 near the band edge): 8.4 min on 60 vCPUs (Intel Xeon)."]}}